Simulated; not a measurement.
{"formula": "Ba4PuCl10", "space_group": "I4/m", "property": "band gap", "method": {"name": "HSE06, without phonons or spin–orbit coupling", "program": "dft", "known_error": "We have no test on such magnets, and in our tests on four magnetic dioxides of actinides HSE06 missed the measured gap by 0.3 eV on average."}, "notes": ["Spin–orbit coupling, which is left out, splits the 5f bands of plutonium, and may change this gap markedly.", "HSE06 with spin–orbit coupling isn't set up here for magnets.", "Coordinates of k are in the reciprocal axes of the conventional cell.", "The remaining notes are on the crystal's structure and ground state.", "A partly filled 5f shell has several states in r²SCAN, and a calculation can end in one that is up to 0.1 eV per atom above the lowest, with another gap and another ranking of the magnetic orders. In our tests, r²SCAN put plutonium's dihalides, Pu₂Cl₅ and Pu₂Br₅ 50 to 150 meV per atom below mixtures of the metal and the trihalide. That is doubtful, since a study of the phase diagram of Pu and PuCl₃ found no lower chloride (Los Alamos report LADC-5728).", "r²SCAN puts the filled 5f levels of plutonium too high and the empty ones too low, so the real gap may be much wider than r²SCAN's, as it was by 1.5 to 2 eV in our tests of three dioxides.", "The ground state's two gaps alone don't show whether spin–orbit coupling has inverted the bands.", "r²SCAN+rVV10 can choose the wrong magnetic order, or give one to a crystal that really has none."], "caution": "The crystal's structure or ground state is in some doubt; see the notes after the results.", "values": {"band_gap_eV": 1.95, "gap_type": "direct", "valence_top_at": "zone-boundary point k = (1, 0, 0)", "conduction_bottom_at": "zone-boundary point k = (1, 0, 0)", "least_direct_gap_eV": 1.95, "band_gap_with_spin_orbit_eV": null}, "structure": {"cell": {"a": 11.385, "c": 7.206}, "sites": [["Ba", "8h", 0.2021, 0.3995, 0], ["Pu", "2a", 0, 0, 0], ["Cl", "4d", 0, 0.5, 0.25], ["Cl", "16i", 0.0973, 0.1938, 0.2418]], "relaxed_in": "r²SCAN+rVV10", "starting_structure": "a calculated one from the Alexandria database"}, "ground_state": {"method": "r²SCAN+rVV10", "program": "dft", "energy_above_hull_meV_per_atom": 29, "band_gap_eV": 0.6, "band_gap_with_spin_orbit_eV": 0.22, "magnetic_order": "ferromagnetic", "kind_of_order_is_decided_in_this_method": false}, "notes_on_the_results": {"notes": ["Both edges belong to the majority spin.", "The valence bands are as high at the zone-boundary point k = (0.5, 0.5, 0), to within 0.01 eV.", "The remaining notes are on the crystal's structure and ground state.", "The ground state's moments on plutonium are the spins alone, without the orbital moments that spin–orbit coupling brings. The real moments on plutonium, and their order, may be quite different, or they may vanish.", "The magnetic order is undecided, since the lowest states are too close to rank with confidence. The spins lie 7.2 Å or more apart and hardly couple, so they would be paramagnetic at all but the lowest temperatures.", "A run with spin–orbit coupling can settle in several states, so it was started both afresh and from the saved density of a run without the coupling. The start from the density gives the values with the coupling, since it ended 280 meV per Pu atom below the fresh start, which had no gap, or one under 0.05 eV. These starts can't rule out a still lower state. Each run that read the density was on the DFT code, and its time includes a repeat of the run that saved it."]}, "run_times": {"this_property": ["HSE06 single point with band energies (15 atoms, 3×3×3 k-mesh, bands at 6 k-points, spin-polarised): 7.3 min on 16 vCPUs (Intel Xeon).", "HSE06 single point with band energies (15 atoms, 3×3×3 k-mesh, bands at 6 k-points, spin-polarised): 2.7 min on 32 vCPUs (AMD EPYC).", "PBEsol+U single point, 2 runs (15 atoms, 2×2×2 k-mesh, spin-polarised): 14 to 21 s each on 4 vCPUs (Intel Xeon).", "PBEsol+U search for the lowest filling of the orbitals (15 atoms, 2×2×2 k-mesh, spin-polarised, light settings): 12 s on 4 vCPUs (Intel Xeon).", "Together these used 3.4 vCPU-hours."]}}